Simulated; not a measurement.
{"formula": "HfMo2", "space_group": "Fd-3m", "property": "relaxed structure and ground state", "method": {"name": "PBE", "program": "dft", "in_general": "The crystal is relaxed with density functional theory in a plane-wave PAW code, using PBE, a GGA functional, with spin. DFT starts from a learned potential's guess (PET-MAD or PET-OMat) where that lies near the starting structure, and from the starting structure too where the guess goes far. A few collinear magnetic orders are tried wherever a moment survives, and the relaxation keeps the starting symmetry unless such an order lowers it. All this is at 0 K, for perfectly ordered crystals, without zero-point energy, spin–orbit coupling, a Hubbard U or long-range dispersion forces."}, "values": {"volume_Å3_per_atom": 18.12, "density_g_per_cm3": 11.32, "formation_energy_eV_per_atom": -0.164, "band_gap_eV": 0.0, "magnetic_order": "none"}, "structure": {"origin_choice": 2, "cell": {"a": 7.576}, "sites": [["Hf", "8a", 0.125, 0.125, 0.125], ["Mo", "16d", 0.5, 0.5, 0.5]], "relaxed_in": "PBE", "starting_structure": "a measured one from the Crystallography Open Database", "before_relaxation": {"space_group": "Fd-3m", "origin_choice": 2, "cell": {"a": 7.545}, "sites": [["Hf", "8a", 0.125, 0.125, 0.125], ["Mo", "16d", 0.5, 0.5, 0.5]]}}, "measured": ["Measured at an unlisted temperature: a = 7.545 Å (Rapp, Journal of the Less-Common Metals 21, 27, 1970; COD 1522747). The relaxed volume is 1.2% larger."], "notes_on_the_results": {"notes": ["Relaxed HfMo₂: space group Fd-3m, 6 atoms in the primitive cell, 18.12 Å³ per atom, 11.32 g/cm³", "Neighbours: Hf has 12 Mo at 3.14 Å and 4 Hf at 3.28 Å. Mo has 6 Mo at 2.68 Å and 6 Hf at 3.14 Å [icosahedron].", "Formation energy: −0.164 eV per atom, from hcp Hf (space group P6_3/mmc) and bcc Mo (space group Im-3m).", "Magnetism: no moments. No lower state came from starting with parallel spins.", "Band gap (PBE): none, so it is a metal. The density of states at the Fermi level, averaged over about 0.1 eV, is 0.51 per eV per atom."]}, "run_times": {"this_calculation": ["PBE single point, 5 runs (6 atoms): from 6 s (7×7×7 k-mesh, light settings) to 8 s (9×9×9 k-mesh) on 4 vCPUs (AMD EPYC), summing to 36 s.", "PBE relaxation (6 atoms, 7×7×7 k-mesh, 5 steps): 9 s on 4 vCPUs (AMD EPYC).", "PBE single point with band energies (6 atoms, 432 k-points, bands at 72 k-points): 10 s on 4 vCPUs (Intel Xeon).", "Together these used 3.7 vCPU-minutes."]}}